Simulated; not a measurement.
{"film": "amorphous In–Ga oxide (In:Ga = 3:1)", "defect": "one added H", "series": "Added H atoms in amorphous In–Ga oxide (In:Ga = 3:1), from site to site", "method": "Plane-wave PAW DFT in our DFT code, at the one k-point (¼, ¼, ¼) and at the film's own fixed lattice. r²SCAN found the structures, with the middle of a smooth cutoff at 330 eV in the searches and then at 540 eV. HSE06, DD-PBE0 and HISS are single points at those structures, at 510 eV. DD-PBE0 has 1/ε∞ = 0.255 of exact exchange, by the film's calculated ε∞, and HISS is a double range-separated hybrid. An even number of electrons was relaxed without spin, and then tested for a lower magnetic state in r²SCAN, but in the hybrids only at saddles with a narrow gap. \"HSE06, relaxed\" is no single point, but has each structure converged again in HSE06. At each charge DFT relaxed starting structures about the site, and for a full shell that stayed there a learned potential proposed more. The lowest form at the site was taken, which needn't be the lowest in the cell. Where hops were searched, it then settled, step by step, into any lower minimum that it reaches with its electrons kept, either over less than 0.2 eV or, if that minimum is no hop away, by a way no higher than its lowest hop. Values are for the settled form unless they say otherwise. H was searched throughout one sphere, of radius 3.5 Å about an O, so its forms lie at different places. At +1 it's a hydroxyl. At −1 it was searched as H⁻ on metal, and separately as a hydroxyl beside two electrons that metals trap within 4.2 Å of the H, and a level takes the lower of those in each method unless it says otherwise. That second search mostly began by drawing two metals together as the O between them made way. It had no learned potential, hops or settling, so how fast its form arises is unknown, and charge 0 wasn't started from it. A hop moves an O or H by over 1.5 Å to another site, or changes what an H is bonded to. It keeps any trapped electrons at every minimum and saddle on its way, and in r²SCAN has a barrier back of at least 0.15 eV. Its barrier is r²SCAN's highest saddle over the start, with no zero-point energy or correction for images. Where it has several, those within 0.1 eV of that one were tested too, and some lower ones, as where its prefactor is large. Its rate adds the waiting time over any of them that lengthens the wait by a quarter or more in some method. An untested one may still be the slowest. A rate is along that one way, and counts no time in any minimum but the start. A hop's end may fall further. A single hop may be undone, so these aren't the activation energies of diffusion. Climbing-image nudged elastic bands (NEBs) ran towards the likeliest neighbouring minima. A saddle was sought at each hump, and any that converged was relaxed down both sides, until saddles, or NEBs with no hump, joined the two ends, or a few rounds had run. The lowest hops found are given, with each sort of end in turn. Rates are from harmonic transition-state theory with quantum modes and no thermal expansion, times Skodje and Truhlar's tunnelling factor for a parabolic barrier. A prefactor is one saddle's rate divided by exp(−barrier/kT), so it includes the zero-point energy, which the barrier leaves out. Every method's rate has r²SCAN's prefactor, in which any other mode within 15 cm⁻¹ of zero counts as 15. The modes are the whole cell's, at the lower cutoff. Structures and charges are r²SCAN's. In, Ga and Zn count as bonded to O within 2.65, 2.35 and 2.5 Å, and to H within 2.45, 2.2 and 2.25. A bond to O is broken or made if it passes that by 0.15 Å on both sides. Coordinates are in Å from the O, the vacant site, the H or the middle of two H.", "film's_making": "The film is modelled by 8 cubic, periodic and stoichiometric cells of 180 atoms, with no surface and no hydrogen of their own. A learned potential cooled each from a melt, at 10 K/ps from 1,900 to 700 K, at no pressure. r²SCAN relaxed the cells to zero pressure, though a cube keeps a shear stress of about 1 GPa, and aged them: it put a vacancy (neutral, and +2) or a proton at each O, or a hydride beside each metal atom, relaxed, undid that and relaxed again, and kept any form that was over 0.04 eV lower with no O–O or metal–metal bond. A wider search can still find lower ones. A sputtered or ALD film isn't made so, and its structure may differ.", "known_errors": "At 34 sites r²SCAN's search was repeated with twice the effort and another seed. Of their 50 lowest barriers, 37 stayed within 0.05 eV. The rest moved by a median of 24%, and three several-fold, mostly as the defect began in another form. At the full cutoff and with opposite finite differences, 12 hops' r²SCAN prefactors moved by 0.08 of a decade (root mean square; 20%), but the harmonic approximation itself wasn't tested. Converged again in cells eight times as large, in r²SCAN at the lower cutoff, 61 barriers moved by 0.10 eV (root mean square; 12% of their mean), and most where the defect rearranges the film widely. Nine more had saddles whose filled level lay over r²SCAN's conduction edge or within 0.3 eV of it, and at least four of those ionised. Even with their electrons kept at the defect, the nine fell by 25% on average (17% in HSE06 at those structures), and two by over 75%. At the same structures, 31 r²SCAN barriers differed in VASP by 0.05 eV (root mean square; 6%). Against the RPA at the same structures, 36 barriers of defects with H were on average 12% lower in r²SCAN, and 7 to 8% in HSE06 and DD-PBE0, while HISS's scattered by 12%. For 24 of bare vacancies, the root mean square difference was 5% in HSE06 and DD-PBE0, 10% in r²SCAN and 14% in HISS. ", "lab_check": "We found no measurement of single hops in a film, or of H⁻'s, so only H⁺'s long-range diffusion was tested. For H⁺ in crystalline In₂O₃, HSE06's diffusivity at 450 °C was 6 times the measured one, within our bar of 30 times, but its activation energy was 44% (0.21 eV) too high, which misses our bar of 25%. In amorphous InGaZnO₄, HSE06's diffusivity (a geometric mean of eight cells) was off from four measured ones by a factor of 12 (from the logarithms' root mean square), within the bar of 30, being about 12 times too low at 100 °C and 19 times too high at 400. Its activation energy was 54% (0.44 eV) over the slope through those four, which misses the bar of 25%, and the other methods' were 46 to 68% over. The search was widened after the first comparison, in which HSE06 had a factor of 14 and 61%. The four are from one study, by way of a later paper's figure, of films rich in H whose ratio we took to be 1:1:1, and don't lie on one line: deuterium's slope up to 200 °C is 0.89 eV, and H's from 300 °C is 1.29. In crystalline ZnO, where we set no bar as measured slopes disagree, HSE06's diffusivity at 300 °C was about 85 times two measured ones, which traps may lower. Models of films' anneals and transistors' drift that were built on like calculations have missed their tests against measurements.", "cell": {"atoms": "In54 Ga18 O108", "side_Å": 13.21, "film's_density_g/cm³": 6.51}, "site": "cell 5, site 89, an O that was chosen at random, apart from its cell's others", "charges": [{"charge": "+1", "start": {"hydrogen_is": "a hydroxyl", "hydrogen": [{"nearest_O_Å": 1.022, "next_O_Å": 1.49, "between_those_O_Å": 2.51, "nearest_O's_metals": "In at 2.18 Å (6 O), In at 2.20 Å (6 O), In at 2.24 Å (6 O)", "Bader_charge_e": 0.62}]}, "search": "32 relaxations at neighbouring places, 32 NEBs and 41 saddles", "hops": [{"hop": "the proton moves to another O", "saddles_on_the_way": 1, "H_moves_Å": [2.62], "film's_change": {"furthest_move": "In by 0.45 Å", "bonds_made": "1 In–O"}, "saddle": {"its_unstable_mode_moves_most": "H", "hydrogen": [{"nearest_O_Å": 1.135, "next_O_Å": 1.32, "between_those_O_Å": 2.39, "nearest_O's_metals": "In at 2.19 Å (6 O), In at 2.25 Å (6 O), In at 2.27 Å (6 O), In at 2.63 Å (6 O)", "Bader_charge_e": 0.6}], "atoms_within_3.5_Å_of_the_moving_H_xyz": "H 0.00 0.00 0.00; O -0.45 0.89 -0.54; O 0.03 -0.92 0.95; In -1.90 0.12 1.00; In 0.63 -0.81 -2.23; O 2.03 0.62 -1.44; In 0.57 2.50 0.53; In 1.47 -0.25 2.55; O 2.19 1.47 1.37; O -1.34 1.97 1.97; O -1.16 -1.96 -2.22; In -2.01 1.57 -2.05; O -3.16 -1.23 -0.10; O 2.30 -1.95 -1.56; In -0.18 -3.07 1.46; In 3.41 0.00 0.02; O 2.78 -1.32 1.46; O -0.78 0.46 -3.36; O -3.15 1.50 -0.23", "imaginary_wavenumber_cm⁻¹": 661}, "end": {"hydrogen_is": "a hydroxyl", "hydrogen": [{"nearest_O_Å": 0.971, "next_O_Å": 2.17, "between_those_O_Å": 2.68, "nearest_O's_metals": "In at 2.20 Å (6 O), In at 2.23 Å (6 O), In at 2.42 Å (6 O)", "Bader_charge_e": 0.58}]}, "end_over_the_start_eV": {"r²SCAN": -0.28, "HSE06": -0.29, "DD-PBE0": -0.3, "HISS": -0.35, "HSE06, relaxed": -0.29}, "barrier_eV": {"r²SCAN": 0.55, "HSE06": 0.54, "DD-PBE0": 0.54, "HISS": 0.54, "HSE06, relaxed": 0.53}, "barrier's_range_across_methods": {"eV": 0.02, "percent_of_their_mean": 3}, "zero-point_change_eV": -0.1, "rates": {"100 °C": {"prefactor_THz": 350.0, "log10_of_the_rate_per_second": {"r²SCAN": 7.1, "HSE06": 7.3, "DD-PBE0": 7.3, "HISS": 7.3, "HSE06, relaxed": 7.4}, "range_in_decades": 0.2, "H's_rate_over_D's": 2.9}, "250 °C": {"prefactor_THz": 160.0, "log10_of_the_rate_per_second": {"r²SCAN": 8.9, "HSE06": 9.0, "DD-PBE0": 9.0, "HISS": 9.0, "HSE06, relaxed": 9.1}, "range_in_decades": 0.2, "H's_rate_over_D's": 2.1}, "400 °C": {"prefactor_THz": 110.0, "log10_of_the_rate_per_second": {"r²SCAN": 9.9, "HSE06": 10.0, "DD-PBE0": 10.0, "HISS": 10.0, "HSE06, relaxed": 10.0}, "range_in_decades": 0.1, "H's_rate_over_D's": 1.8}}}, {"hop": "the proton moves to another O", "saddles_on_the_way": 1, "H_moves_Å": [1.89], "film's_change": {"furthest_move": "O by 0.60 Å", "move_over_0.5_Å": "1 O and 1 In", "bonds_broken": "2 In–O", "bonds_made": "1 In–O"}, "saddle": {"its_unstable_mode_moves_most": "H", "hydrogen": [{"nearest_O_Å": 1.153, "next_O_Å": 1.31, "between_those_O_Å": 2.43, "nearest_O's_metals": "In at 2.24 Å (6 O), In at 2.31 Å (6 O), In at 2.31 Å (6 O), In at 2.35 Å (6 O)", "Bader_charge_e": 0.6}], "atoms_within_3.5_Å_of_the_moving_H_xyz": "H 0.00 0.00 0.00; O -0.15 -0.77 0.84; O -0.27 0.82 -0.98; In -2.01 -0.52 -0.51; O -0.69 -1.58 -1.74; In 0.85 0.63 2.27; O 1.97 1.63 0.61; O 2.40 -1.24 0.25; O -0.69 2.06 1.66; In 0.85 -2.60 -0.27; In 0.31 2.72 -0.33; In 0.03 0.02 -2.98; In 2.95 0.36 -0.83; O -2.87 -0.45 1.44; In -1.39 -1.85 2.47", "imaginary_wavenumber_cm⁻¹": 702}, "end": {"hydrogen_is": "a hydroxyl", "hydrogen": [{"nearest_O_Å": 0.971, "next_O_Å": 2.05, "between_those_O_Å": 2.77, "nearest_O's_metals": "In at 2.13 Å (6 O), In at 2.25 Å (5 O), In at 2.31 Å (6 O)", "Bader_charge_e": 0.56}]}, "end_over_the_start_eV": {"r²SCAN": 0.36, "HSE06": 0.28, "DD-PBE0": 0.27, "HISS": 0.2, "HSE06, relaxed": 0.27}, "barrier_eV": {"r²SCAN": 0.84, "HSE06": 0.78, "DD-PBE0": 0.78, "HISS": 0.74, "HSE06, relaxed": 0.76}, "barrier's_range_across_methods": {"eV": 0.11, "percent_of_their_mean": 14}, "zero-point_change_eV": -0.08, "rates": {"100 °C": {"prefactor_THz": 320.0, "log10_of_the_rate_per_second": {"r²SCAN": 3.1, "HSE06": 4.0, "DD-PBE0": 4.0, "HISS": 4.5, "HSE06, relaxed": 4.2}, "range_in_decades": 1.4, "H's_rate_over_D's": 2.9}, "250 °C": {"prefactor_THz": 150.0, "log10_of_the_rate_per_second": {"r²SCAN": 6.1, "HSE06": 6.7, "DD-PBE0": 6.7, "HISS": 7.1, "HSE06, relaxed": 6.9}, "range_in_decades": 1.0, "H's_rate_over_D's": 2.1}, "400 °C": {"prefactor_THz": 110.0, "log10_of_the_rate_per_second": {"r²SCAN": 7.7, "HSE06": 8.2, "DD-PBE0": 8.2, "HISS": 8.5, "HSE06, relaxed": 8.3}, "range_in_decades": 0.8, "H's_rate_over_D's": 1.8}}}, {"hop": "the proton moves to another O", "saddles_on_the_way": 2, "at_the_highest": "H turns on its O", "H_moves_Å": [3.84], "film's_change": {"furthest_move": "O by 0.67 Å", "move_over_0.5_Å": "2 O and 2 In", "bonds_broken": "1 In–O", "bonds_made": "3 In–O"}, "saddle": {"its_unstable_mode_moves_most": "H", "hydrogen": [{"nearest_O_Å": 0.97, "next_O_Å": 2.27, "between_those_O_Å": 3.16, "nearest_O's_metals": "In at 2.12 Å (6 O), In at 2.32 Å (6 O), In at 2.52 Å (7 O)", "Bader_charge_e": 0.55}], "atoms_within_3.5_Å_of_the_moving_H_xyz": "H 0.00 0.00 0.00; O -0.45 -0.86 -0.10; O 1.80 1.36 -0.31; In 1.78 -0.15 1.41; O -1.35 1.88 0.28; In -2.09 0.06 -1.08; In 0.17 2.54 -1.25; O 2.62 -1.22 -0.22; O -0.87 1.16 -2.55; O 0.55 -1.50 2.49; In 0.95 -2.48 -1.42; In -1.03 -2.68 1.20; O 1.16 1.77 2.29; O -0.42 -1.65 -2.74; In -0.92 2.03 2.40", "imaginary_wavenumber_cm⁻¹": 314}, "end": {"hydrogen_is": "a hydroxyl", "hydrogen": [{"nearest_O_Å": 0.991, "next_O_Å": 1.86, "between_those_O_Å": 2.84, "nearest_O's_metals": "In at 2.11 Å (5 O), In at 2.26 Å (6 O), In at 2.47 Å (6 O)", "Bader_charge_e": 0.6}]}, "end_over_the_start_eV": {"r²SCAN": 0.27, "HSE06": 0.25, "DD-PBE0": 0.25, "HISS": 0.25, "HSE06, relaxed": 0.24}, "barrier_eV": {"r²SCAN": 0.93, "HSE06": 0.85, "DD-PBE0": 0.85, "HISS": 0.77, "HSE06, relaxed": 0.85}, "barrier's_range_across_methods": {"eV": 0.17, "percent_of_their_mean": 20}, "zero-point_change_eV": 0.01, "rates": {"100 °C": {"prefactor_THz": 19.0, "log10_of_the_rate_per_second": {"r²SCAN": 0.7, "HSE06": 1.7, "DD-PBE0": 1.8, "HISS": 2.9, "HSE06, relaxed": 1.8}, "range_in_decades": 2.2, "H's_rate_over_D's": 1.1}, "250 °C": {"prefactor_THz": 25.0, "log10_of_the_rate_per_second": {"r²SCAN": 4.4, "HSE06": 5.2, "DD-PBE0": 5.2, "HISS": 6.0, "HSE06, relaxed": 5.2}, "range_in_decades": 1.6, "H's_rate_over_D's": 1.1}, "400 °C": {"prefactor_THz": 30.0, "log10_of_the_rate_per_second": {"r²SCAN": 6.5, "HSE06": 7.1, "DD-PBE0": 7.1, "HISS": 7.7, "HSE06, relaxed": 7.1}, "range_in_decades": 1.2, "H's_rate_over_D's": 1.1}}}], "notes": ["It also shifts to and from a neighbouring place, over less than 0.2 eV and with too low a barrier back to count as a hop."]}, {"charge": "−1", "start": {"hydrogen_is": "H on metal", "hydrogen": [{"nearest_O_Å": 2.51, "its_metals": "In at 1.79 Å (4 O), In at 1.88 Å (5 O)", "Bader_charge_e": -0.42}]}, "search": "22 relaxations at neighbouring places, 11 NEBs and 19 saddles", "ionising": "It can give electrons to the conduction band, as it becomes a hydroxyl. In r²SCAN the lowest such way found has its top 0.69 eV over the start. That is only an upper bound, and has no rate, since the band lies well over its true edge at this k-point. That way is lower than any hop that was found at this charge, so in r²SCAN it would probably ionise first.", "hops": [{"hop": "from H on metal to a hydroxyl", "saddles_on_the_way": 1, "H_moves_Å": [1.85], "film's_change": {"furthest_move": "In by 0.42 Å", "bonds_broken": "2 In–O", "bonds_made": "1 In–O"}, "saddle": {"its_unstable_mode_moves_most": "H", "hydrogen": [{"nearest_O_Å": 1.405, "next_O_Å": 2.64, "between_those_O_Å": 3.35, "nearest_O's_metals": "In at 2.15 Å (5 O), In at 2.20 Å (6 O), In at 2.21 Å (6 O), In at 2.59 Å (4 O)", "its_metals": "In at 1.87 Å (4 O), In at 2.22 Å (5 O)", "Bader_charge_e": -0.05}], "atoms_within_3.5_Å_of_the_moving_H_xyz": "H 0.00 0.00 0.00; O -0.14 1.20 -0.71; In 1.54 0.27 1.02; In -0.71 -1.88 0.93; In -1.52 0.10 -2.03; O -1.75 -1.73 -0.96; O 0.42 1.54 2.26; O 1.26 -1.23 -2.20; O 2.67 1.19 -0.64; O -2.75 1.19 -0.38; In -1.31 2.77 0.18; O -1.90 -0.73 2.36; O 1.03 -2.04 2.29; In 1.31 2.05 -2.15", "imaginary_wavenumber_cm⁻¹": 1351}, "end": {"hydrogen_is": "a hydroxyl", "hydrogen": [{"nearest_O_Å": 0.981, "next_O_Å": 2.56, "between_those_O_Å": 3.09, "nearest_O's_metals": "In at 2.21 Å (5 O), In at 2.24 Å (6 O), In at 2.28 Å (6 O)", "Bader_charge_e": 0.49}], "trapped_electrons": {"of_the_highest_filled_level": "In with 3 O has 18% (and gains 0.66 e), In with 5 O has 10% (and gains 0.29 e)", "closest_of_those_metals": "In–In at 2.94 Å, against 3.46 in the perfect film"}}, "end_over_the_start_eV": {"r²SCAN": 0.41, "HSE06": 0.33, "DD-PBE0": 0.37, "HISS": 0.62, "HSE06, relaxed": 0.31}, "barrier_eV": {"r²SCAN": 1.05, "HSE06": 1.14, "DD-PBE0": 1.17, "HISS": 1.44, "HSE06, relaxed": 1.13}, "barrier's_range_across_methods": {"eV": 0.39, "percent_of_their_mean": 33}, "zero-point_change_eV": -0.12, "rates": {"100 °C": {"prefactor_THz": 5900.0, "log10_of_the_rate_per_second": {"HSE06": 0.3, "DD-PBE0": 0.0, "HISS": -3.7, "HSE06, relaxed": 0.5}, "range_in_decades": 4.2, "H's_rate_over_D's": 5.0}, "250 °C": {"prefactor_THz": 1300.0, "log10_of_the_rate_per_second": {"HSE06": 4.1, "DD-PBE0": 3.9, "HISS": 1.2, "HSE06, relaxed": 4.2}, "range_in_decades": 3.0, "H's_rate_over_D's": 2.4}, "400 °C": {"prefactor_THz": 770.0, "log10_of_the_rate_per_second": {"HSE06": 6.3, "DD-PBE0": 6.1, "HISS": 4.1, "HSE06, relaxed": 6.4}, "range_in_decades": 2.3, "H's_rate_over_D's": 1.9}}, "notes": ["At the saddle, in r²SCAN, the highest filled level lies over the conduction edge or within 0.3 eV of it, so in a larger cell the band may take its electrons.", "At the end, in r²SCAN, the highest filled level lies over the conduction edge or within 0.3 eV of it, so in a larger cell the band may take its electrons."]}, {"hop": "H moves among the metals", "saddles_on_the_way": 1, "H_moves_Å": [3.21], "film's_change": {"furthest_move": "O by 0.96 Å", "move_over_0.5_Å": "1 O", "bonds_broken": "1 In–O", "bonds_made": "1 In–O"}, "saddle": {"its_unstable_mode_moves_most": "H", "hydrogen": [{"nearest_O_Å": 2.224, "its_metals": "In at 1.90 Å (5 O), In at 2.34 Å (5 O)", "Bader_charge_e": -0.43}], "atoms_within_3.5_Å_of_the_moving_H_xyz": "H 0.00 0.00 0.00; In -1.88 -0.08 0.30; O -0.54 -1.42 1.62; O 1.48 0.64 -1.63; O -1.36 0.74 -1.75; In 0.16 2.17 -0.86; In 0.49 -2.43 0.03; O 1.84 1.06 1.34; O -1.28 1.32 1.99; In 0.51 0.10 2.67; In 2.88 0.01 -0.09; O -0.28 -2.21 -1.91; In -0.03 -0.39 -3.02; O 2.45 -1.97 0.75; O -2.98 -1.57 -0.62", "imaginary_wavenumber_cm⁻¹": 338}, "end": {"hydrogen_is": "H on metal", "hydrogen": [{"nearest_O_Å": 2.296, "its_metals": "In at 1.86 Å (5 O), In at 1.88 Å (6 O)", "Bader_charge_e": -0.42}]}, "end_over_the_start_eV": {"r²SCAN": 1.25, "HSE06": 1.26, "DD-PBE0": 1.27, "HISS": 1.37, "HSE06, relaxed": 1.26}, "barrier_eV": {"r²SCAN": 1.43, "HSE06": 1.45, "DD-PBE0": 1.46, "HISS": 1.63, "HSE06, relaxed": 1.45}, "barrier's_range_across_methods": {"eV": 0.2, "percent_of_their_mean": 13}, "zero-point_change_eV": -0.08, "rates": {"100 °C": {"prefactor_THz": 110.0, "log10_of_the_rate_per_second": {"r²SCAN": -5.2, "HSE06": -5.6, "DD-PBE0": -5.7, "HISS": -7.9, "HSE06, relaxed": -5.5}, "range_in_decades": 2.7, "H's_rate_over_D's": 1.7}, "250 °C": {"prefactor_THz": 75.0, "log10_of_the_rate_per_second": {"r²SCAN": 0.1, "HSE06": -0.1, "DD-PBE0": -0.2, "HISS": -1.8, "HSE06, relaxed": -0.1}, "range_in_decades": 1.9, "H's_rate_over_D's": 1.5}, "400 °C": {"prefactor_THz": 63.0, "log10_of_the_rate_per_second": {"r²SCAN": 3.1, "HSE06": 2.9, "DD-PBE0": 2.9, "HISS": 1.6, "HSE06, relaxed": 2.9}, "range_in_decades": 1.5, "H's_rate_over_D's": 1.4}}}]}], "note_on_the_runs": "A run of rough relaxations has up to four, with the time of all and the steps of the longest.", "run_times": ["rough r²SCAN relaxations of a search, in our DFT code, 15 runs (181 atoms): 164 to 614 s each on 8 vCPUs (AMD EPYC).", "rough r²SCAN bands, with their saddles and descents, in our DFT code, 43 runs (181 atoms): 221 to 3,341 s each on 8 vCPUs (AMD EPYC).", "r²SCAN saddle search and single point, in our DFT code, 6 runs (181 atoms): 221 to 345 s each on 8 vCPUs (AMD EPYC).", "single points in HSE06, DD-PBE0, HISS, with the search for lower states, in our DFT code, 10 runs (181 atoms): 39 to 99 s each on one H200.", "HSE06 saddle search and single point, in our DFT code, 5 runs (181 atoms): 28 to 36 s each on one H200.", "r²SCAN relaxation and single point, in our DFT code, 5 runs (181 atoms): 193 to 307 s each on 8 vCPUs (AMD EPYC).", "HSE06 relaxation and single point, in our DFT code, 4 runs (181 atoms): 22 to 37 s each on one H200.", "the whole cell's rough r²SCAN force constants, by finite differences, in our DFT code, 7 runs (181 atoms): 174 to 221 s each on one H200.", "HSE06 relaxation and single point, in our DFT code (181 atoms): 25 s on one H100."]}